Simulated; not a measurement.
{"formula": "Ca2SnO4", "space_group": "Pbam", "property": "dielectric response", "method": {"name": "r²SCAN perturbation theory, at 0 K", "program": "dft", "known_error": "In our tests against measurements, in r²SCAN, electronic permittivities of main-group and closed-shell compounds were typically 4% too high (65 crystals), and static ones under 20 were 4% off (85, mostly measured at room temperature)."}, "notes": ["The indices and the reflectance, at normal incidence, hold well below the gap and above the vibrations, and the polarisability is by Clausius and Mossotti's relation. A single permittivity is a mean over directions, and the single index and the reflectance follow from the mean electronic permittivity. The principal indices are listed lowest first, and the birefringence is their spread.", "Tensors have x along a and y in the plane of a and b, and a Born tensor is that of the atom at its site's listed position, with a row for each direction of the field. An element's sites are numbered in the structure's order.", "The listed frequencies are harmonic, at Γ and transverse, with each degenerate set given once. Stability away from Γ wasn't calculated.", "The values leave out spin–orbit coupling.", "The remaining notes are on the crystal's structure and ground state.", "The gap in r²SCAN is typically 20 to 30% too narrow, by our tests."], "structure": {"cell": {"a": 5.745, "b": 9.714, "c": 3.266}, "sites": [["Ca", "4g", 0.0703, 0.3183, 0], ["Sn", "2b", 0, 0, 0.5], ["O", "4g", 0.2274, 0.0484, 0], ["O", "4h", 0.1356, 0.8072, 0.5]], "relaxed_in": "r²SCAN", "starting_structure": "a measured one from the Crystallography Open Database"}, "values": {"static_permittivity": 11.7, "electronic_permittivity": 3.66, "ionic_permittivity": 8.02, "refractive_index": 1.91, "principal_refractive_indices": [1.891, 1.902, 1.948], "birefringence": 0.058, "reflectance_below_the_gap": 0.098, "electronic_polarisability_Å3_per_formula_unit": 10.2, "static_permittivity_tensor": [[10.6, 0, 0], [0, 12.8, 0], [0, 0, 11.6]], "electronic_permittivity_tensor": [[3.62, 0, 0], [0, 3.58, 0], [0, 0, 3.8]], "born_charges_e": [{"site": "Ca", "mean": 2.37, "tensor": [[2.66, 0.14, 0], [0.3, 2.27, 0], [0, 0, 2.18]]}, {"site": "Sn", "mean": 3.81, "tensor": [[3.12, -0.09, 0], [-0.1, 3.66, 0], [0, 0, 4.64]]}, {"site": "O1", "mean": -2.16, "tensor": [[-2.21, -0.21, 0], [-0.22, -1.92, 0], [0, 0, -2.35]]}, {"site": "O2", "mean": -2.11, "tensor": [[-2.01, 0.06, 0], [0.15, -2.17, 0], [0, 0, -2.15]]}], "infrared_active_frequencies_cm-1": [114, 147, 162, 168, 220, 249, 307, 345, 363, 376, 383, 418, 423, 473, 473, 570, 614], "permittivity_that_each_adds": [0.62, 0.06, 0.07, 0.16, 1.31, 0.5, 0.46, 2.54, 0.64, 0.7, 0.18, 0.0, 0.34, 0.0, 0.27, 0.17, 0.0], "other_optical_frequencies_cm-1": [107, 139, 142, 188, 191, 212, 229, 276, 279, 329, 336, 336, 337, 373, 388, 391, 406, 471, 478, 542, 599, 623], "highest_polar_longitudinal_frequency_cm-1": 654}, "ground_state": {"method": "r²SCAN", "program": "dft", "energy_above_hull_meV_per_atom": 0, "magnetic_order": "none"}, "notes_on_the_results": {"notes": ["Of the 8.02 that the ions add to the mean permittivity, 2.54 comes from the vibration at 345 cm⁻¹ (kinetic energy 74% O and 18% Ca), 1.31 from that at 220 cm⁻¹ (60% Ca, 25% Sn and 15% O) and 0.70 from that at 376 cm⁻¹ (76% O and 24% Sn). The lowest vibration that adds 0.1 or more is at 114 cm⁻¹ (67% Sn and 24% O), and adds 0.62. The polar vibrations' mean frequency, weighted by what each adds and taken over inverse squares, is 244 cm⁻¹.", "The lowest optical vibration's kinetic energy is 88% Sn and 12% O, and the highest one's 94% O.", "The structure's symmetry forbids piezoelectricity."]}, "run_times": {"this_property": ["r²SCAN DFPT Γ-point phonons, permittivity and Born charges with their ground state (14 atoms, 60 k-points, 240-point k-mesh for the field's response in a reduced basis): 4.2 min on 16 vCPUs (Intel Xeon)."]}}